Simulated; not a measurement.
{"material": "amorphous SiO₂/largely crystalline HfO₂ with an oxide layer of 50% V and 50% Y, at 3.6×10¹⁴ cations/cm²", "family": "thinner and thicker dipole layers between amorphous silica and largely crystalline hafnia", "design": {"dopant": "V", "codopant": "Y", "share": 50, "cations": 4}, "added_cations_1e14_per_cm2": {"V": 1.81, "Y": 1.81}, "method": "Learned potentials made this structure. NEP89 quenched the two films, and PET-MAD relaxed them, and then, with every mass set to 25 u, melted the middle of the stack at 5000 K, held it at 3200 K for 4.5 ps, cooled it to 1400 K in 9 ps and then to 100 K, and relaxed it. r²SCAN at 500 eV (PAW, Γ point, dipole correction) then relaxed it for up to 12 steps, towards 0.12 eV/Å. Atoms tagged 0 stayed where the potentials put them, and those tagged 2 moved as one body. The undoped stacks' and crystalline oxides' values were calculated beforehand in the DFT code, with the same PAW files. A threshold shift is the vacuum step of a blank, which is the same stack with a layer of HfO₂, less this stack's. The blank's layer has as many cations as this one. What HSE06 adds to the blank is taken from a blank with eight. No cell was tested for whether bonds still join the silica to the hafnia.", "check_against_measurements": "At this dose the method failed its check. With La, Al and Y, mean shifts from the blank were 0.165 V off, where predicting no shift gives 0.166, though the three came out in the measured order. From the stack with no layer, which wasn't the check's zero, they were 0.05 V off. The measured values were interpolated or scaled from other doses, and the other elements and quantities are unchecked at this one. No measured shift was compared for V. Measured with Y alone, in other stacks: −0.14 V for 0.1 nm of its oxide, and −0.22 V for 0.7 nm (Zheng et al., IEEE Transactions on Electron Devices, 2022).", "limits": "There is no silicon channel, gate metal or fixed charge, and the layer was put at the interface by hand. The potentials have no explicit long-range electrostatics. PET-MAD's energies favour large dipoles more than r²SCAN's do, so it probably exaggerates differences between layers. The slab's free faces can set its gap. The melt's height is fixed by an assumed volume for each oxide, which the added thickness mostly repeats.", "note": "This is one small glass. Its step scatters from glass to glass by 0.6 to 1.2 V, depending on the layer, so only the mean of many is a prediction. A state's shares are as the DFT code divides it among the atoms, and another division would give other shares.", "zero_of_the_shifts": "The blank only adds HfO₂ to HfO₂, which should shift nothing, yet its vacuum step lies 0.21 ± 0.05 V from that of the stack with no layer, for an unknown cause. So the zero of these shifts is unsure by about that much, and those from the blank were mostly more negative than the measured ones. This layer's mean shift is negative from the blank and positive from the stack with no layer, so the calculation doesn't show which way it moves a threshold.", "threshold_shift_of_all_cells_V": {"mean": -0.202, "standard_error": 0.075, "cells": 128, "mean_from_the_stack_with_no_layer": 0.011}, "r2SCAN": {"vacuum_step_hafnia_less_silica_eV": -1.473, "slab_gap_eV": 2.369, "highest_filled_state_shares": {"Si": 0.0, "O": 0.95, "Hf": 0.05, "Y": 0.0, "V": 0.0}, "lowest_empty_state_shares": {"Si": 0.01, "O": 0.29, "Hf": 0.02, "Y": 0.0, "V": 0.69}, "threshold_shift_V": -0.219, "largest_force_left_eV_per_angstrom": 0.085, "dopants": {"V": {"effective_coordination_number": 3.76, "oxygen_bond_angstrom": 1.708, "share_of_its_oxygens_on_Si": 0.38, "share_of_its_oxygens_on_Hf": 0.38}, "Y": {"effective_coordination_number": 4.34, "oxygen_bond_angstrom": 2.231, "share_of_its_oxygens_on_Si": 0.29, "share_of_its_oxygens_on_Hf": 0.43}}, "Si_O_Si_bridges": 44, "oxygens_on_one_Si": 8, "O_O_bonds": 0}, "structure_from_the_learned_potentials": {"cell_angstrom": [10.5, 10.5, 28.0], "elements": "Si Si O O O Si O Si Si O O Si O O Si O O O O O O Si O O Si Si Si Si O O O Si O O O O Si O Si O O O O O Si O O O Si O O Si O Si O O Si O O O Si O Si O O O O O Si O Si O Hf O Hf O O O O O O O O O Hf Hf Hf Hf O O O O O O O Hf Hf Hf O O O O O Hf Hf O O O O Hf O Hf O O O Hf O Hf Hf O Hf O O Hf O O O O Hf Hf Hf O Hf O O O O O Hf O Hf O O O O O Y V O Y O V O O O O", "tags": "110100111011100001001011010000100110001000000011011111000101111100111011111111111121212121222112112221222221222212122122121212212121112121111222111111111111", "positions_angstrom": [[0.847, 7.375, 14.388], [5.656, 7.48, 9.407], [6.332, 1.3, 5.111], [4.296, 5.624, 14.36], [5.314, 8.679, 8.319], [4.929, 1.329, 5.965], [5.701, 2.275, 10.834], [8.679, 3.874, 10.354], [2.308, 2.782, 12.172], [9.841, 3.925, 6.838], [7.484, 4.256, 11.364], [8.537, 1.197, 11.66], [0.986, 3.308, 11.44], [1.359, 10.039, 5.358], [8.41, 9.022, 7.305], [3.289, 8.158, 5.538], [5.456, 6.79, 6.334], [9.369, 4.173, 15.172], [3.045, 9.826, 7.551], [9.927, 9.384, 6.876], [4.408, 6.551, 9.924], [8.284, 3.799, 7.3], [9.102, 2.32, 10.663], [6.264, 0.738, 14.829], [10.483, 0.13, 6.003], [9.452, 9.249, 12.863], [7.74, 1.018, 5.886], [6.879, 6.454, 7.029], [4.402, 2.863, 6.045], [0.426, 1.409, 6.873], [3.132, 2.1, 10.962], [3.821, 6.833, 6.317], [3.861, 0.31, 5.275], [5.595, 3.779, 13.03], [8.426, 9.414, 14.167], [8.003, 7.577, 6.7], [0.567, 2.962, 7.264], [3.082, 6.84, 7.796], [0.842, 4.087, 10.041], [7.867, 2.301, 6.872], [8.279, 9.181, 8.897], [9.19, 0.723, 5.132], [6.716, 6.516, 8.648], [3.444, 5.372, 5.691], [4.472, 10.071, 8.324], [1.948, 3.514, 6.69], [7.56, 2.001, 12.676], [4.395, 0.078, 9.877], [2.856, 9.693, 5.921], [1.881, 8.143, 15.307], [9.946, 4.881, 10.336], [3.341, 5.747, 8.97], [6.442, 8.214, 10.612], [5.687, 4.78, 14.301], [8.104, 3.951, 8.892], [0.556, 2.949, 8.883], [3.469, 4.04, 6.64], [9.704, 0.33, 12.432], [7.447, 10.14, 6.667], [0.294, 8.465, 13.276], [6.54, 3.069, 11.961], [4.545, 0.667, 12.61], [2.794, 4.957, 14.136], [1.618, 6.055, 13.847], [3.98, 4.497, 8.145], [5.157, 0.792, 7.499], [2.021, 5.176, 9.722], [7.595, 0.138, 10.876], [4.476, 1.185, 11.092], [7.414, 4.981, 6.604], [7.793, 9.097, 10.444], [8.83, 8.503, 11.561], [7.66, 6.576, 18.773], [4.143, 7.986, 17.242], [7.619, 1.382, 18.773], [0.593, 2.621, 17.142], [9.304, 0.123, 19.019], [0.584, 8.08, 17.451], [9.836, 6.851, 14.96], [2.418, 0.308, 15.513], [8.08, 5.529, 16.841], [9.445, 2.64, 19.187], [2.368, 9.578, 22.88], [5.849, 7.886, 19.229], [2.366, 2.894, 21.355], [2.362, 3.996, 17.472], [5.865, 8.143, 21.36], [9.398, 9.16, 17.653], [4.116, 6.74, 20.874], [7.079, 5.689, 14.263], [9.367, 9.574, 22.885], [7.616, 9.262, 21.068], [2.365, 1.518, 22.827], [9.336, 7.898, 19.265], [2.318, 2.596, 19.144], [4.118, 0.229, 22.452], [2.397, 9.301, 16.869], [9.453, 3.965, 17.57], [2.366, 6.768, 22.83], [0.616, 9.262, 21.064], [0.619, 6.741, 20.873], [5.972, 0.106, 18.962], [0.616, 4.012, 21.062], [5.866, 2.895, 21.355], [7.617, 0.228, 22.453], [2.364, 4.327, 22.881], [7.614, 6.742, 20.874], [2.367, 5.343, 19.034], [4.115, 1.491, 20.871], [7.617, 5.478, 22.453], [0.619, 1.49, 20.869], [9.366, 2.894, 21.354], [0.629, 5.168, 17.248], [5.868, 4.323, 22.884], [5.797, 2.591, 19.192], [4.116, 5.478, 22.455], [7.618, 1.49, 20.87], [5.832, 9.129, 17.616], [0.617, 5.478, 22.452], [9.367, 6.765, 22.827], [0.626, 1.234, 18.698], [4.117, 4.012, 21.067], [8.942, 1.495, 14.995], [9.366, 8.144, 21.359], [0.262, 0.035, 16.908], [4.119, 9.264, 21.063], [9.366, 1.514, 22.823], [7.614, 8.049, 17.307], [2.367, 8.145, 21.357], [4.077, 1.185, 18.687], [0.617, 0.229, 22.451], [2.41, 7.825, 19.236], [4.044, 6.574, 18.738], [4.06, 5.128, 17.261], [5.866, 9.572, 22.889], [4.401, 10.446, 16.992], [9.367, 4.325, 22.882], [2.32, 0.078, 18.605], [5.675, 3.83, 17.493], [6.037, 5.394, 18.747], [0.707, 6.572, 18.785], [5.867, 1.512, 22.822], [7.617, 4.012, 21.065], [5.864, 6.763, 22.83], [9.317, 5.365, 19.018], [3.003, 4.123, 12.764], [4.09, 1.326, 14.617], [8.601, 5.616, 15.195], [2.046, 1.834, 13.441], [0.701, 1.556, 15.154], [4.036, 2.556, 17.213], [7.815, 0.308, 15.147], [2.393, 3.914, 15.335], [5.823, 3.75, 15.515], [7.702, 10.48, 16.92], [7.627, 2.896, 17.416]]}, "structure_after_r2SCAN": {"cell_angstrom": [10.5, 10.5, 28.0], "elements": "Si Si O O O Si O Si Si O O Si O O Si O O O O O O Si O O Si Si Si Si O O O Si O O O O Si O Si O O O O O Si O O O Si O O Si O Si O O Si O O O Si O Si O O O O O Si O Si O Hf O Hf O O O O O O O O O Hf Hf Hf Hf O O O O O O O Hf Hf Hf O O O O O Hf Hf O O O O Hf O Hf O O O Hf O Hf Hf O Hf O O Hf O O O O Hf Hf Hf O Hf O O O O O Hf O Hf O O O O O Y V O Y O V O O O O", "tags": "110100111011100001001011010000100110001000000011011111000101111100111011111111111121212121222112112221222221222212122122121212212121112121111222111111111111", "positions_angstrom": [[0.941, 7.349, 14.376], [5.661, 7.483, 9.407], [6.332, 1.3, 5.111], [4.44, 5.558, 14.395], [5.314, 8.679, 8.319], [4.929, 1.329, 5.965], [5.767, 2.231, 10.849], [8.695, 3.839, 10.348], [2.369, 2.776, 12.186], [9.841, 3.925, 6.838], [7.518, 4.205, 11.389], [8.602, 1.146, 11.646], [1.048, 3.301, 11.45], [1.359, 10.039, 5.358], [8.41, 9.022, 7.305], [3.289, 8.158, 5.538], [5.456, 6.79, 6.334], [9.538, 4.093, 15.219], [3.045, 9.826, 7.551], [9.927, 9.384, 6.876], [4.412, 6.554, 9.922], [8.284, 3.799, 7.3], [9.134, 2.283, 10.642], [6.365, 0.643, 14.854], [10.483, 0.13, 6.003], [9.532, 9.19, 12.83], [7.74, 1.018, 5.886], [6.879, 6.454, 7.029], [4.402, 2.863, 6.045], [0.426, 1.409, 6.873], [3.201, 2.097, 10.986], [3.821, 6.833, 6.317], [3.861, 0.31, 5.275], [5.675, 3.651, 13.11], [8.548, 9.351, 14.166], [8.003, 7.577, 6.7], [0.567, 2.962, 7.264], [3.082, 6.84, 7.796], [0.862, 4.072, 10.05], [7.867, 2.301, 6.872], [8.279, 9.181, 8.897], [9.19, 0.723, 5.132], [6.716, 6.516, 8.648], [3.444, 5.372, 5.691], [4.472, 10.071, 8.324], [1.948, 3.514, 6.69], [7.651, 1.944, 12.692], [4.405, 0.067, 9.878], [2.856, 9.693, 5.921], [1.913, 8.173, 15.317], [9.961, 4.845, 10.358], [3.346, 5.75, 8.971], [6.456, 8.2, 10.617], [5.817, 4.691, 14.349], [8.104, 3.951, 8.892], [0.556, 2.949, 8.883], [3.469, 4.04, 6.64], [9.78, 0.267, 12.385], [7.447, 10.14, 6.667], [0.374, 8.385, 13.223], [6.608, 2.998, 11.99], [4.618, 0.638, 12.61], [2.924, 4.924, 14.174], [1.773, 6.048, 13.887], [3.98, 4.497, 8.145], [5.157, 0.792, 7.499], [2.029, 5.173, 9.725], [7.628, 0.097, 10.899], [4.529, 1.159, 11.096], [7.414, 4.981, 6.604], [7.819, 9.063, 10.448], [8.875, 8.451, 11.54], [7.784, 6.502, 18.82], [4.234, 7.92, 17.291], [7.737, 1.293, 18.819], [0.718, 2.566, 17.193], [9.419, 0.035, 19.073], [0.731, 8.043, 17.536], [9.956, 6.79, 14.972], [2.544, 0.317, 15.561], [8.239, 5.489, 16.861], [9.57, 2.551, 19.228], [2.482, 9.469, 22.932], [5.955, 7.805, 19.269], [2.48, 2.785, 21.407], [2.479, 3.931, 17.529], [5.98, 8.034, 21.412], [9.522, 9.091, 17.695], [4.23, 6.631, 20.926], [7.223, 5.573, 14.289], [9.482, 9.465, 22.937], [7.73, 9.153, 21.12], [2.48, 1.409, 22.879], [9.453, 7.812, 19.302], [2.432, 2.508, 19.201], [4.232, 0.12, 22.504], [2.514, 9.275, 16.887], [9.572, 3.894, 17.623], [2.481, 6.66, 22.882], [0.73, 9.152, 21.116], [0.733, 6.632, 20.925], [6.098, 0.015, 19.006], [0.73, 3.903, 21.114], [5.98, 2.786, 21.407], [7.732, 0.118, 22.505], [2.478, 4.218, 22.933], [7.729, 6.633, 20.926], [2.482, 5.264, 19.086], [4.229, 1.382, 20.923], [7.731, 5.369, 22.505], [0.733, 1.381, 20.921], [9.481, 2.785, 21.406], [0.742, 5.111, 17.312], [5.982, 4.214, 22.936], [5.909, 2.498, 19.241], [4.23, 5.369, 22.507], [7.732, 1.381, 20.922], [5.94, 9.049, 17.656], [0.731, 5.368, 22.504], [9.481, 6.656, 22.879], [0.737, 1.158, 18.742], [4.231, 3.903, 21.118], [9.044, 1.422, 15.017], [9.481, 8.035, 21.411], [0.37, -0.008, 16.948], [4.234, 9.155, 21.115], [9.481, 1.405, 22.875], [7.733, 7.983, 17.354], [2.482, 8.036, 21.409], [4.191, 1.104, 18.735], [0.732, 0.12, 22.503], [2.531, 7.733, 19.307], [4.159, 6.506, 18.789], [4.184, 5.059, 17.33], [5.98, 9.463, 22.941], [4.51, 10.375, 17.052], [9.481, 4.216, 22.934], [2.429, 0.0, 18.645], [5.787, 3.75, 17.558], [6.177, 5.314, 18.789], [0.823, 6.503, 18.838], [5.982, 1.403, 22.874], [7.731, 3.903, 21.117], [5.978, 6.654, 22.882], [9.416, 5.274, 19.076], [3.085, 4.1, 12.79], [4.204, 1.31, 14.603], [8.751, 5.527, 15.219], [2.108, 1.821, 13.453], [0.806, 1.533, 15.197], [4.147, 2.487, 17.272], [7.924, 0.23, 15.165], [2.527, 3.892, 15.38], [5.947, 3.689, 15.584], [7.827, 10.42, 16.945], [7.749, 2.827, 17.48]]}, "run_times": ["melt and quench of 2 cells with the learned potential PET-MAD, 64 runs (156 atoms): 1,928 to 7,287 s each on 4 vCPUs (AMD EPYC, Intel Xeon).", "r²SCAN relaxation, 128 runs (156 atoms): 80 to 894 s each on 16 vCPUs (AMD EPYC, Intel Xeon).", "HSE06 single point, 4 runs (156 atoms): 507 to 569 s each on 16 vCPUs (AMD EPYC)."]}